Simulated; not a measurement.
{"formula": "SrZrP2", "space_group": "R3m", "property": "plasma frequency and Fermi velocity", "method": {"name": "r²SCAN", "program": "The DFT code and BoltzTraP2 26.3.1", "known_error": "In our tests on 28 metals, its plasma frequencies missed the measured ones by 13% in the median and were mostly too high, most of all in the magnets Fe and FeSn, at 1.7 and 2.6 times the measured."}, "notes": ["BoltzTraP2 interpolated the bands from 598 irreducible k-points. The sums over the Fermi surface are at 300 K, without spin–orbit coupling. The plasma frequency is Drude's, unscreened. All electrons are taken to have one mean free path λ, which isn't calculated. Correlations that make electrons heavier are left out."], "caution": "Some of these results are doubtful; see the notes after them.", "structure": {"cell": {"a": 3.908, "c": 21.248}, "sites": [["Sr", "3a", 0, 0, 0], ["Zr", "3a", 0, 0, 0.1711], ["P", "3a", 0, 0, 0.5727], ["P", "3a", 0, 0, 0.767]], "relaxed_in": "r²SCAN", "starting_structure": "a calculated one from the Alexandria database"}, "values": {"plasma_frequency_eV": 1.45, "rms_fermi_velocity_1e5_m_per_s": 3.99, "resistivity_times_mean_free_path_1e-16_ohm_m2": 99.5, "lowest_plasma_frequency_eV": 0.87, "highest_plasma_frequency_eV": 1.66, "resistivity_times_mean_free_path_along_best_axis_1e-16_ohm_m2": 78.3, "resistivity_times_mean_free_path_along_worst_axis_1e-16_ohm_m2": 217}, "ground_state": {"method": "r²SCAN", "program": "dft", "energy_above_hull_meV_per_atom": 85, "magnetic_order": "none"}, "notes_on_the_results": {"notes": ["The plasma frequency is 1.66 eV in the ab plane and 0.87 along c, with a root mean square of 1.45. On their own k-mesh, these sums have 0.12 states per eV and atom at the Fermi level.", "The resistivity times λ is 78.3 × 10⁻¹⁶ Ω m² in the ab plane and 217 along c, with a harmonic mean of 99.5.", "In this method it has few carriers, whose number rests on a slight overlap of the bands, so these figures are only rough.", "The remaining notes are on the crystal's structure and ground state.", "The crystal lies 85 meV per atom above another structure of this formula, one from Alexandria in space group R-3m."]}, "run_times": {"this_property": ["r²SCAN single point with band energies, 4 runs (4 atoms, 500 k-points): from 18 s (bands at 266 k-points) to 24 s (bands at 320 k-points) on 4 vCPUs (Intel Xeon), summing to 90 s.", "r²SCAN single point with band energies (4 atoms, 500 k-points, bands at 598 k-points): 11 s on 16 vCPUs (Intel Xeon).", "BoltzTraP2, band interpolation and Boltzmann transport, 3 runs (4 atoms, 4 bands): from 3 s (98 irreducible k-points) to 5 s (598 irreducible k-points) on 4 vCPUs (AMD EPYC), summing to 11 s.", "Together these used 9.7 vCPU-minutes."]}}